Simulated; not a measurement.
{"formula": "Co2AuSi4", "space_group": "R-3m", "property": "Mössbauer parameters", "of": {"nucleus": "197Au"}, "method": {"name": "r²SCAN", "program": "dft", "known_error": "Those of linear gold(I) were 11 to 38% too small, and those of square-planar gold(III) up to 1.9 mm/s off, most of all where the measured one is near zero."}, "notes": ["Spin–orbit coupling is left out, which can move the gradients at and beside Au. In our tests it moved some heavy elements' by next to nothing, and Bi's in Bi₂Se₃ by over half.", "The line was fitted to shifts from −1.47 to +2.45 mm/s, so one outside that range may be further off.", "The remaining notes are on the crystal's structure and ground state.", "r²SCAN puts the magnetic metals Cr, Fe and Co too low in energy beside many of their compounds, so one that has been made can seem unstable, most of all where that element is among its competing phases."], "values": {"sites": {"Au": {"isomer_shift_mm_per_s": null, "quadrupole_splitting_mm_per_s": -4.56, "Vzz_1e21_V_per_m2": -43.0, "asymmetry": 0, "Vzz_axis": "along c (towards a neighbouring Co)"}}}, "structure": {"cell": {"a": 3.677, "c": 24.712}, "sites": [["Co", "6c", 0, 0, 0.1031], ["Au", "3a", 0, 0, 0], ["Si", "6c", 0, 0, 0.1959], ["Si", "6c", 0, 0, 0.4026]], "relaxed_in": "r²SCAN", "starting_structure": "a calculated one from the Alexandria database"}, "ground_state": {"method": "r²SCAN", "program": "dft", "energy_above_hull_meV_per_atom": 61, "magnetic_order": "none"}, "notes_on_the_results": {"notes": ["The parameters are for atoms at rest. Velocities are for the γ ray of 77.3 keV. The splitting has the sign of eQVzz, for the ground level's tabulated quadrupole moment Q of +547 mb (Stone, IAEA, INDC(NDS)-0833, 2021).", "At Au the isomer shift comes out as +2.78 mm/s.", "By Löwdin's projections in the DFT code, Au's d orbitals hold 9.55 electrons, and dxy + dx²−y² − (dxz + dyz)/2 − dz² is +0.07, with z along the axis of Vzz. These counts move charge from anions to cations, so they compare only between sites with like neighbours, and to about 0.03 electron. A positive imbalance makes Vzz more positive, but uneven p orbitals, which aren't counted, often outweigh it.", "The isomer shift is against a source in Pt, from the density at the nucleus by a straight line that is fitted to the measured shifts of 12 sites. It misses those by nearly a fifth of their range, so the shift isn't given as a value."]}, "run_times": {"this_property": ["r²SCAN single point with electric field gradients (7 atoms, 5,324 k-points): 86 s on 4 vCPUs (Intel Xeon).", "r²SCAN single point with electric field gradients on a coarser k-mesh as a check (7 atoms, 2,646 k-points): 19 s on 4 vCPUs (Intel Xeon).", "r²SCAN single point (7 atoms, 968 k-points): 18 s on 4 vCPUs (AMD EPYC).", "Together these used 8.2 vCPU-minutes."]}}